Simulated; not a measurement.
{"formula": "La2FeGe2", "space_group": "C2/m", "property": "relaxed structure and formation energy", "method": {"name": "r²SCAN", "program": "dft", "known_error": "On magnetic metals in our tests, it missed measured formation enthalpies by 0.08 eV per atom and volumes by 2% on average. Its competing phases and elements may have used any of our builds. Put on one zero, their energies agreed within 0.13 meV per atom in nine of ten, but about one magnetic run in fifty ended in another state."}, "notes": ["A learned potential took the relaxation's first steps, and DFT finished it. No distortion of lower symmetry was looked for, except any that an order of spins or orbitals brings, so the crystal may be unstable against one.", "The hull is built from a list of measured and predicted phases of these elements, in the same method. Most of those were relaxed by a learned potential and then loosely by DFT, which in a few left the potential's cell as it was.", "In our tests the cohesive energies of 22 transition metals missed by 0.4 eV per atom on average, and a compound carries its elements' errors in proportion.", "The states at the Fermi level are averaged over about 0.1 eV.", "A label such as La1 counts that element's sites, in the structure's order.", "The formation energy is relative to double hcp La, ferromagnetic bcc Fe and diamond Ge.", "Our list of phases has no other structure of this formula, so none was compared.", "r²SCAN puts the magnetic metals Cr, Fe and Co too low in energy beside many of their compounds, so one that has been made can seem unstable, most of all where that element is among its competing phases. In our tests, the formation energies of CoSb, Co₂P, Zr₂Co, HfCo₂, FeGe, FeSi and Cr₃Si lay about 0.1 to 0.2 eV per atom above measured ones, but those of Pt's alloys with Cr or Fe (CrPt₃, FePt, FePt₃ and Fe₃Pt) lay about as far below.", "r²SCAN can give a metal moments that are too large, or that the real one lacks, and can choose the wrong order."], "caution": "Some of these results are doubtful; see the notes after them.", "structure": {"cell": {"a": 11.64, "b": 4.362, "c": 10.765, "beta": 118.99}, "sites": [["La", "4i", 0.0014, 0, 0.1666], ["La", "4i", 0.1866, 0, 0.6016], ["Fe", "4i", 0.2831, 0, 0.1326], ["Ge", "4i", 0.3296, 0, 0.9262], ["Ge", "4i", 0.4983, 0, 0.6288]], "relaxed_in": "r²SCAN", "before_relaxation": {"source": "a guess, made by putting other elements into a structure that a learned potential had relaxed, and scaling its cell", "space_group": "C2/m", "cell": {"a": 11.346, "b": 4.371, "c": 10.755, "beta": 119.91}, "sites": [["La", "4i", 0.0011, 0, 0.1734], ["La", "4i", 0.1855, 0, 0.6077], ["Fe", "4i", 0.2791, 0, 0.1213], ["Ge", "4i", 0.3396, 0, 0.929], ["Ge", "4i", 0.4997, 0, 0.6283]]}}, "values": {"formation_energy_eV_per_atom": -0.665, "energy_above_hull_meV_per_atom": 89, "cohesive_energy_eV_per_atom": 4.72, "band_gap_eV": 0.0, "states_at_fermi_level_per_eV_per_atom": 0.35, "unenhanced_sommerfeld_coefficient_mJ_per_K2_per_mol_of_atoms": 0.82, "density_g_per_cm3": 6.65, "volume_Å3_per_atom": 23.9, "magnetic_order": "antiferromagnetic", "kind_of_order_is_decided_in_this_method": true, "net_moment_μB_per_formula_unit": 0.0, "dimensions_of_bonding": 3, "is_polar": false, "nearest_neighbours_Å": {"Fe–Ge": 2.46, "La–Ge": 3.06}, "neighbours": {"La1": "7 Ge at 3.10 to 3.48 Å, 4 Fe (2 at 3.23, 1 at 3.32 and 1 at 3.47 Å) and 5 La at 3.57 to 4.10 Å", "La2": "6 Ge at 3.06 to 3.50 Å, 2 Fe at 3.48 Å and 7 La at 3.80 to 4.10 Å", "Fe": "4 Ge (2 at 2.46, 1 at 2.53 and 1 at 2.60 Å), 6 La at 3.23 to 3.48 Å and 2 Fe at 3.37 Å", "Ge1": "3 Fe (2 at 2.46 and 1 at 2.53 Å), 6 La at 3.06 to 3.48 Å and 1 Ge at 3.49 Å", "Ge2": "1 Fe at 2.60 Å, 1 Ge at 2.79 Å and 7 La at 3.10 to 3.50 Å"}, "lowest_mixture_of_other_formulas": [{"formula": "LaGe", "space_group": "Cmcm", "share_of_atoms": 0.8, "formation_energy_eV_per_atom": -0.942, "structure_is_from": "the Materials Project"}, {"formula": "Fe", "share_of_atoms": 0.2}], "energy_above_that_mixture_meV_per_atom": 89}, "notes_on_the_results": {"notes": ["In its magnetic order, a distortion strains the crystal by up to 0.3% and shifts atoms by up to 0.03 Å, which is averaged out in the structure that is given."]}, "run_times": {"relaxation_and_ground_state": ["The learned potential PET-OMat, first guess at the structure, which DFT may not use (10 atoms): 10 s on 4 vCPUs (AMD EPYC).", "r²SCAN single point, 2 runs (10 atoms): 22 s (225 k-points, light settings) and 29 s (48 k-points, spin-polarised) on 4 vCPUs (AMD EPYC).", "r²SCAN single point, 22 runs (spin-polarised): from 14 s (10 atoms, 225 k-points, light settings) to 92 s (20 atoms, 288 k-points) on 16 vCPUs (AMD EPYC), summing to 11 min.", "r²SCAN relaxation, 3 runs (spin-polarised, 6 steps): from 31 s (10 atoms, 200 k-points) to 54 s (20 atoms, 80 k-points) on 16 vCPUs (AMD EPYC), summing to 2.1 min.", "r²SCAN single point with band energies (20 atoms, 288 k-points, bands at 280 k-points, spin-polarised): 3.1 min on 16 vCPUs (AMD EPYC).", "Together these used 4.5 vCPU-hours."]}}